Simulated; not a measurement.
{"material": "amorphous Al₀.₈La₀.₂O₁.₅ on monolayer WSe₂", "family": "amorphous insulators on monolayer channels", "design": {"channel": "WSe2", "host": "Al", "guest": "La", "share": 0.2, "nitrogen": 0}, "what": "one periodic stack of amorphous Al₀.₈La₀.₂O₁.₅ and monolayer WSe₂, with two interfaces", "formula": "Al43La11W12H8O85Se24", "method": "A stack is periodic, with one perfect trigonal prismatic sheet of 12 formula units between the two faces of a film of the insulator. The film was melted and quenched alone by the learned potential PET-MAD, with every mass set to 25 u, and four hydrogens on each face, which extra anions balance (two H₂O in an oxide). Restraints kept it within 21 Å, the anions apart, and each hydrogen on an anion near its face. That potential, with D3's dispersion, laid the sheet on the film and set the stack's height. Then r²SCAN+rVV10 relaxed its atoms for up to about eight steps at Γ, and r²SCAN at one other k-point lined up the sheet and the film's middle by the potentials at their atoms. The insulator's edges are medians over 6 cells of the glass alone, which PET-MAD quenched and r²SCAN relaxed. They are from PBE0 with 1/ε∞ of exact exchange, in one snapshot of PET-MAD's zero-point and 300 K vibrations. The sheet is cut from the 2H crystal, as r²SCAN+rVV10 relaxes that. Its edges are the free sheet's in HSE06, each moved as spin–orbit coupling moves r²SCAN's. The code is our DFT code, but for the crystal, the spin–orbit shifts and the glass's ε∞, which are VASP's.", "check_against_measurements": {"summary": "This method failed its check, against 20 barriers for holes by photoemission on MoS₂ and WS₂ of one or more layers. A change of insulator was 1.31 eV off (root mean square), where 0.5 was allowed and predicting no change gives 1.28. The values were 1.0 eV off, and the worst, one each of TiO₂ and ZnO, 2.5 eV. Three changes of channel on silica were 0.95 eV off, against 0.57. Six conduction edges by internal photoemission were from 0.4 eV too low to 1.4 eV too high. These figures are from before hydrogen was tethered to the anions in the melt. The channel's gap, which the barrier for electrons subtracts, is unchecked, as are the density, the permittivity and the bonds.", "properties": {}}, "caveats": ["The barriers rest on the dipoles of the film's faces, which the potential and the assumed amount of hydrogen set, and the standard errors leave that out. The potential feels no long-range field, and nothing keeps a film unpolarised. So a stack's barriers are for the film's middle, between faces whose own can differ by 2 eV. An insulator that is grown on a sheet may meet it quite differently, and its screening of the sheet's gap isn't included.", "A stack has a gap if r²SCAN gives it over 0.3 eV at its one k-point. The others are averaged in, and the mean is unsound if they are the majority.", "By our own rule, a cell is partly crystallised if its cations' strongest Bragg peak is over half a perfect crystal's. Glassy ones have 0.15 to 0.4 of it, and some lie between.", "The hybrid's gaps of these glasses can miss those of real films by about 2 eV either way. Silica's is 9.9 eV against a measured 8.9 (Afanas'ev and Stesmans, 2000).", "The quick quench leaves defects in some films, such as molecules of water, or silicon with under four anions."], "this_stack": {"electron_barrier_ev": 1.674, "hole_barrier_ev": 3.287, "r2scan_gap_at_one_k_point_ev": 2.12}, "mean_of_all_stacks": {"electron_barrier_ev": 1.882, "hole_barrier_ev": 3.079, "percent_with_a_gap": 100.0}, "partly_crystallised": false, "strongest_bragg_peak_of_the_cations": 0.191, "closest_pair_across_without_hydrogen": {"atoms": "Se–O", "angstrom": 2.91}, "hydrogens_on_no_anion": 0, "oxygens_with_two_or_more_hydrogens": 1, "quench_ps": 14.4, "structure_from_learned_potential": {"lattice_angstrom": [[11.424, 0.0, 0.0], [-5.712, 9.894, 0.0], [0.0, 0.0, 26.027]], "sites_fractional": [["W", 0.195, 0.6696, 0.0504], ["Se", 0.8629, 0.3369, 0.9874], ["Se", 0.8647, 0.338, 0.1156], ["W", 0.3628, 0.0029, 0.0512], ["Se", 0.0281, 0.6691, 0.9869], ["Se", 0.03, 0.67, 0.1149], ["W", 0.1956, 0.1706, 0.0508], ["Se", 0.8622, 0.8365, 0.9869], ["Se", 0.8603, 0.8355, 0.1137], ["W", 0.362, 0.5035, 0.0505], ["Se", 0.0295, 0.17, 0.9867], ["Se", 0.0297, 0.1704, 0.1148], ["W", 0.5296, 0.8368, 0.0507], ["Se", 0.1958, 0.5037, 0.9864], ["Se", 0.196, 0.504, 0.1145], ["W", 0.5299, 0.3378, 0.0517], ["Se", 0.1946, 0.0016, 0.9878], ["Se", 0.1959, 0.0037, 0.1141], ["W", 0.6941, 0.669, 0.0504], ["Se", 0.3635, 0.3367, 0.9872], ["Se", 0.3617, 0.3369, 0.1147], ["W", 0.863, 0.0043, 0.0509], ["Se", 0.5285, 0.6701, 0.9865], ["Se", 0.5281, 0.6695, 0.1144], ["W", 0.6988, 0.1702, 0.0523], ["Se", 0.3625, 0.8369, 0.9867], ["Se", 0.362, 0.836, 0.1145], ["W", 0.863, 0.5038, 0.0514], ["Se", 0.5337, 0.1711, 0.9896], ["Se", 0.5294, 0.17, 0.1153], ["W", 0.0282, 0.8349, 0.0509], ["Se", 0.6962, 0.503, 0.9874], ["Se", 0.6958, 0.5043, 0.1151], ["W", 0.0299, 0.3369, 0.0508], ["Se", 0.6973, 0.004, 0.9875], ["Se", 0.696, 0.0019, 0.1154], ["Al", 0.3933, 0.8841, 0.49], ["Al", 0.6067, 0.8925, 0.8516], ["La", 0.087, 0.8863, 0.7458], ["O", 0.988, 0.5804, 0.5093], ["O", 0.6165, 0.7573, 0.5085], ["La", 0.1869, 0.6042, 0.7167], ["La", 0.636, 0.0091, 0.6312], ["O", 0.881, 0.7229, 0.645], ["O", 0.4738, 0.1192, 0.7972], ["Al", 0.2496, 0.2978, 0.5061], ["Al", 0.907, 0.279, 0.3378], ["O", 0.8584, 0.3738, 0.4284], ["O", 0.8698, 0.2916, 0.5153], ["O", 0.981, 0.2038, 0.3014], ["Al", 0.78, 0.7423, 0.6927], ["Al", 0.3132, 0.1067, 0.5384], ["O", 0.9501, 0.413, 0.71], ["O", 0.6147, 0.5949, 0.6837], ["O", 0.4232, 0.815, 0.2878], ["O", 0.1571, 0.686, 0.2556], ["O", 0.8396, 0.963, 0.458], ["O", 0.5734, 0.0779, 0.7078], ["O", 0.6309, 0.1673, 0.4415], ["O", 0.1872, 0.9579, 0.3864], ["Al", 0.6923, 0.0842, 0.7535], ["Al", 0.5072, 0.7429, 0.7746], ["La", 0.4935, 0.7099, 0.3594], ["O", 0.7562, 0.4907, 0.3697], ["Al", 0.9188, 0.0515, 0.6782], ["O", 0.2172, 0.3343, 0.8548], ["Al", 0.3269, 0.3742, 0.3677], ["O", 0.3069, 0.0215, 0.6951], ["O", 0.7298, 0.1962, 0.3515], ["O", 0.1554, 0.5109, 0.8032], ["Al", 0.4749, 0.6164, 0.6661], ["O", 0.1214, 0.7838, 0.5795], ["La", 0.3802, 0.1293, 0.4269], ["O", 0.6957, 0.8155, 0.8715], ["Al", 0.5931, 0.4268, 0.703], ["Al", 0.5831, 0.411, 0.5199], ["O", 0.9848, 0.7068, 0.3125], ["O", 0.132, 0.7598, 0.6727], ["O", 0.9861, 0.9972, 0.3627], ["Al", 0.9959, 0.0045, 0.4996], ["O", 0.6479, 0.9264, 0.7806], ["O", 0.5348, 0.9115, 0.4491], ["O", 0.3956, 0.1386, 0.8892], ["Al", 0.8858, 0.2753, 0.6679], ["Al", 0.016, 0.2051, 0.5673], ["O", 0.0679, 0.3903, 0.5751], ["O", 0.242, 0.5989, 0.6213], ["O", 0.197, 0.2672, 0.577], ["O", 0.4412, 0.284, 0.7305], ["O", 0.9689, 0.8341, 0.5064], ["Al", 0.9608, 0.4462, 0.5535], ["O", 0.2228, 0.2029, 0.3496], ["O", 0.2597, 0.4812, 0.3577], ["O", 0.2272, 0.9422, 0.2909], ["Al", 0.6889, 0.1917, 0.5074], ["Al", 0.9692, 0.2973, 0.459], ["Al", 0.2428, 0.4513, 0.5932], ["O", 0.6102, 0.4881, 0.4612], ["O", 0.5745, 0.4138, 0.8591], ["O", 0.5234, 0.7357, 0.6139], ["Al", 0.8235, 0.9071, 0.3917], ["O", 0.6776, 0.5249, 0.5687], ["O", 0.9098, 0.5079, 0.8181], ["La", 0.6398, 0.2328, 0.8606], ["O", 0.3798, 0.7553, 0.5303], ["O", 0.6488, 0.3021, 0.5398], ["O", 0.6871, 0.9326, 0.3729], ["O", 0.772, 0.7374, 0.3772], ["O", 0.2156, 0.8124, 0.469], ["La", 0.7283, 0.6621, 0.8287], ["O", 0.406, 0.2831, 0.5202], ["O", 0.071, 0.0697, 0.6977], ["Al", 0.7095, 0.314, 0.3911], ["O", 0.7605, 0.2379, 0.7868], ["O", 0.9729, 0.2341, 0.3973], ["O", 0.5885, 0.022, 0.8786], ["La", 0.3182, 0.9008, 0.8512], ["O", 0.5538, 0.6226, 0.7853], ["Al", 0.4574, 0.1266, 0.7305], ["Al", 0.0003, 0.6789, 0.6268], ["O", 0.2838, 0.355, 0.4367], ["O", 0.99, 0.6737, 0.4132], ["Al", 0.0837, 0.6072, 0.8295], ["O", 0.4043, 0.0373, 0.5083], ["O", 0.4275, 0.6968, 0.714], ["O", 0.9, 0.5073, 0.6042], ["O", 0.5745, 0.341, 0.6456], ["Al", 0.0941, 0.7953, 0.2586], ["O", 0.4497, 0.9906, 0.3669], ["Al", 0.3354, 0.8857, 0.3204], ["O", 0.1826, 0.0947, 0.4952], ["Al", 0.8702, 0.6615, 0.3641], ["La", 0.281, 0.2159, 0.6576], ["O", 0.2186, 0.7342, 0.3581], ["O", 0.3929, 0.6372, 0.439], ["O", 0.8224, 0.121, 0.7078], ["O", 0.0233, 0.855, 0.2154], ["O", 0.9579, 0.1875, 0.6333], ["O", 0.0893, 0.0639, 0.2678], ["O", 0.726, 0.4558, 0.7418], ["O", 0.1013, 0.4762, 0.4518], ["O", 0.1464, 0.7097, 0.8825], ["O", 0.7573, 0.2537, 0.6252], ["Al", 0.0476, 0.1718, 0.3554], ["O", 0.3345, 0.4894, 0.531], ["Al", 0.1464, 0.0205, 0.33], ["Al", 0.6052, 0.4718, 0.396], ["O", 0.4958, 0.4999, 0.3582], ["O", 0.9802, 0.451, 0.3319], ["Al", 0.2441, 0.489, 0.4247], ["O", 0.7838, 0.888, 0.6621], ["O", 0.1581, 0.7343, 0.7788], ["O", 0.1942, 0.0127, 0.8124], ["O", 0.2686, 0.0513, 0.5997], ["O", 0.8512, 0.7765, 0.7528], ["La", 0.3339, 0.2414, 0.8206], ["O", 0.3423, 0.4529, 0.649], ["Al", 0.6147, 0.0396, 0.3912], ["Al", 0.3752, 0.7436, 0.5979], ["O", 0.4362, 0.7784, 0.8285], ["O", 0.0569, 0.2274, 0.4955], ["Al", 0.158, 0.8017, 0.4054], ["Al", 0.6757, 0.9238, 0.4875], ["Al", 0.9805, 0.5324, 0.4446], ["La", 0.7696, 0.7566, 0.5716], ["O", 0.9282, 0.0216, 0.5582], ["Al", 0.841, 0.4085, 0.7628], ["Al", 0.7089, 0.3834, 0.6038], ["O", 0.3994, 0.8963, 0.621], ["Al", 0.258, 0.9132, 0.6367], ["Al", 0.4409, 0.6498, 0.5037], ["O", 0.5396, 0.2949, 0.3841], ["Al", 0.0838, 0.6113, 0.3144], ["O", 0.6674, 0.0364, 0.533], ["Al", 0.0712, 0.7618, 0.5156], ["H", 0.3592, 0.7544, 0.2622], ["H", 0.0367, 0.1132, 0.2703], ["H", 0.952, 0.8041, 0.1912], ["H", 0.0514, 0.9915, 0.2409], ["H", 0.1862, 0.3494, 0.8871], ["H", 0.3638, 0.1458, 0.9226], ["H", 0.5409, 0.4185, 0.8927], ["H", 0.1754, 0.4474, 0.8214]]}, "structure_after_r2scan": {"lattice_angstrom": [[11.424, 0.0, 0.0], [-5.712, 9.894, 0.0], [0.0, 0.0, 26.027]], "sites_fractional": [["W", 0.1986, 0.6248, 0.0491], ["Se", 0.8666, 0.2914, 0.986], ["Se", 0.8687, 0.2922, 0.1145], ["W", 0.3674, 0.9583, 0.0493], ["Se", 0.0316, 0.6227, 0.9847], ["Se", 0.034, 0.6259, 0.1143], ["W", 0.1995, 0.1242, 0.0495], ["Se", 0.866, 0.7909, 0.9846], ["Se", 0.8644, 0.7898, 0.1114], ["W", 0.3662, 0.4604, 0.0498], ["Se", 0.034, 0.1254, 0.9849], ["Se", 0.0333, 0.1241, 0.1136], ["W", 0.5346, 0.7925, 0.049], ["Se", 0.1996, 0.4589, 0.9849], ["Se", 0.1996, 0.4594, 0.1139], ["W", 0.5336, 0.2918, 0.0508], ["Se", 0.1993, 0.9567, 0.985], ["Se", 0.2006, 0.9574, 0.113], ["W", 0.6977, 0.6233, 0.0487], ["Se", 0.3673, 0.2945, 0.9868], ["Se", 0.3652, 0.2919, 0.114], ["W", 0.8663, 0.959, 0.0488], ["Se", 0.5322, 0.6251, 0.9844], ["Se", 0.5336, 0.6259, 0.1135], ["W", 0.7016, 0.1241, 0.0509], ["Se", 0.3666, 0.7914, 0.9848], ["Se", 0.3669, 0.7914, 0.1132], ["W", 0.8676, 0.4589, 0.0505], ["Se", 0.538, 0.1265, 0.9876], ["Se", 0.5331, 0.1239, 0.1146], ["W", 0.0333, 0.7897, 0.0489], ["Se", 0.7004, 0.4563, 0.9858], ["Se", 0.7002, 0.4594, 0.1142], ["W", 0.0345, 0.2919, 0.0497], ["Se", 0.7008, 0.9598, 0.9849], ["Se", 0.7005, 0.9567, 0.1142], ["Al", 0.3925, 0.8967, 0.4905], ["Al", 0.6118, 0.9024, 0.8517], ["La", 0.0872, 0.8978, 0.7467], ["O", 0.9888, 0.593, 0.5103], ["O", 0.6157, 0.7708, 0.5092], ["La", 0.1877, 0.6162, 0.7178], ["La", 0.6361, 0.0203, 0.6318], ["O", 0.8813, 0.7357, 0.646], ["O", 0.4783, 0.1297, 0.7977], ["Al", 0.2481, 0.3111, 0.5064], ["Al", 0.903, 0.2905, 0.3377], ["O", 0.8581, 0.3881, 0.4276], ["O", 0.8686, 0.3055, 0.5148], ["O", 0.9767, 0.2146, 0.3014], ["Al", 0.7796, 0.7542, 0.6935], ["Al", 0.3106, 0.1187, 0.5392], ["O", 0.9506, 0.4247, 0.7103], ["O", 0.6151, 0.6066, 0.6836], ["O", 0.4219, 0.8263, 0.2894], ["O", 0.1579, 0.7005, 0.2562], ["O", 0.8386, 0.9749, 0.458], ["O", 0.573, 0.0881, 0.7081], ["O", 0.6308, 0.1803, 0.442], ["O", 0.183, 0.9701, 0.3869], ["Al", 0.6921, 0.095, 0.754], ["Al", 0.5094, 0.7539, 0.7749], ["La", 0.4951, 0.7216, 0.3591], ["O", 0.7525, 0.502, 0.3694], ["Al", 0.9189, 0.063, 0.679], ["O", 0.2045, 0.3308, 0.8505], ["Al", 0.3248, 0.3866, 0.3674], ["O", 0.3074, 0.0334, 0.6957], ["O", 0.7262, 0.2076, 0.3518], ["O", 0.1546, 0.5205, 0.8038], ["Al", 0.4749, 0.6277, 0.6665], ["O", 0.1221, 0.797, 0.5807], ["La", 0.3764, 0.1404, 0.4278], ["O", 0.6988, 0.8234, 0.8717], ["Al", 0.5929, 0.4383, 0.7039], ["Al", 0.5805, 0.4227, 0.5206], ["O", 0.9816, 0.7173, 0.3123], ["O", 0.132, 0.7725, 0.6738], ["O", 0.9836, 0.0098, 0.3622], ["Al", 0.993, 0.013, 0.5002], ["O", 0.6503, 0.9371, 0.7806], ["O", 0.5337, 0.9243, 0.4495], ["O", 0.4037, 0.1436, 0.8911], ["Al", 0.8865, 0.2869, 0.6679], ["Al", 0.0156, 0.2171, 0.5678], ["O", 0.0658, 0.4015, 0.5761], ["O", 0.2416, 0.6109, 0.6217], ["O", 0.1966, 0.2792, 0.5774], ["O", 0.4418, 0.295, 0.7322], ["O", 0.9668, 0.8439, 0.5073], ["Al", 0.9587, 0.4573, 0.5546], ["O", 0.2196, 0.2158, 0.3491], ["O", 0.2591, 0.4952, 0.3581], ["O", 0.2246, 0.9545, 0.2915], ["Al", 0.6877, 0.2046, 0.5082], ["Al", 0.969, 0.311, 0.4592], ["Al", 0.2411, 0.4626, 0.594], ["O", 0.6079, 0.4998, 0.4618], ["O", 0.5773, 0.4224, 0.8607], ["O", 0.5223, 0.7462, 0.614], ["Al", 0.8219, 0.9194, 0.3917], ["O", 0.6738, 0.5355, 0.5699], ["O", 0.9089, 0.5175, 0.8194], ["La", 0.6466, 0.2432, 0.8619], ["O", 0.379, 0.768, 0.5307], ["O", 0.6466, 0.3142, 0.5404], ["O", 0.6853, 0.9449, 0.3733], ["O", 0.7698, 0.7499, 0.3767], ["O", 0.2143, 0.8245, 0.4693], ["La", 0.7265, 0.6677, 0.8286], ["O", 0.4034, 0.2943, 0.5199], ["O", 0.0706, 0.0809, 0.6992], ["Al", 0.7072, 0.3258, 0.3917], ["O", 0.7623, 0.2498, 0.7867], ["O", 0.9698, 0.2459, 0.3974], ["O", 0.599, 0.0335, 0.8796], ["La", 0.3219, 0.9104, 0.8518], ["O", 0.5531, 0.6312, 0.7847], ["Al", 0.4579, 0.1372, 0.7314], ["Al", 0.0003, 0.6915, 0.6278], ["O", 0.2829, 0.3677, 0.4366], ["O", 0.9865, 0.6852, 0.4135], ["Al", 0.0835, 0.6169, 0.8306], ["O", 0.402, 0.0495, 0.5089], ["O", 0.4287, 0.7091, 0.7143], ["O", 0.8982, 0.5207, 0.6047], ["O", 0.5725, 0.3509, 0.6467], ["Al", 0.0922, 0.8075, 0.2588], ["O", 0.4462, 0.0026, 0.3677], ["Al", 0.3323, 0.8967, 0.3211], ["O", 0.1796, 0.1055, 0.4956], ["Al", 0.8672, 0.6726, 0.3641], ["La", 0.2799, 0.2273, 0.6592], ["O", 0.2141, 0.7464, 0.3586], ["O", 0.3939, 0.6505, 0.4393], ["O", 0.8208, 0.1316, 0.7075], ["O", 0.0218, 0.8664, 0.2152], ["O", 0.9603, 0.1994, 0.6342], ["O", 0.0873, 0.0767, 0.2674], ["O", 0.7285, 0.4692, 0.7414], ["O", 0.1005, 0.4898, 0.4513], ["O", 0.1494, 0.7196, 0.8837], ["O", 0.7588, 0.2665, 0.6248], ["Al", 0.0446, 0.184, 0.3554], ["O", 0.3328, 0.5016, 0.5313], ["Al", 0.1437, 0.0326, 0.33], ["Al", 0.6024, 0.483, 0.3965], ["O", 0.494, 0.5109, 0.3579], ["O", 0.9763, 0.4614, 0.3293], ["Al", 0.2445, 0.5032, 0.4252], ["O", 0.783, 0.8993, 0.6623], ["O", 0.1574, 0.7446, 0.7801], ["O", 0.2007, 0.0227, 0.813], ["O", 0.2677, 0.0638, 0.6006], ["O", 0.8514, 0.7878, 0.7535], ["La", 0.338, 0.2484, 0.8229], ["O", 0.341, 0.4643, 0.6498], ["Al", 0.6117, 0.0516, 0.3918], ["Al", 0.3744, 0.7557, 0.5983], ["O", 0.4403, 0.7889, 0.8293], ["O", 0.0582, 0.2442, 0.4961], ["Al", 0.1544, 0.814, 0.4062], ["Al", 0.6752, 0.9371, 0.488], ["Al", 0.9788, 0.5453, 0.4456], ["La", 0.7663, 0.7671, 0.5731], ["O", 0.9251, 0.0342, 0.5578], ["Al", 0.8422, 0.4207, 0.7633], ["Al", 0.7069, 0.395, 0.6047], ["O", 0.3992, 0.9086, 0.6214], ["Al", 0.2576, 0.9253, 0.6371], ["Al", 0.4401, 0.6625, 0.5043], ["O", 0.5367, 0.3058, 0.385], ["Al", 0.082, 0.6228, 0.3143], ["O", 0.6663, 0.0495, 0.5334], ["Al", 0.0714, 0.7743, 0.5168], ["H", 0.3604, 0.7679, 0.2628], ["H", 0.034, 0.125, 0.2696], ["H", 0.9461, 0.8134, 0.193], ["H", 0.0514, 0.0052, 0.2401], ["H", 0.1286, 0.2944, 0.8735], ["H", 0.3773, 0.1548, 0.925], ["H", 0.5473, 0.4316, 0.8945], ["H", 0.1743, 0.4559, 0.8215]]}, "definitions": "The barrier for holes is the channel's valence edge less the insulator's, and that for electrons is the insulator's conduction edge less the channel's. By our own rule, the glass's valence edge passes over one filled level for every 20 anions, which in oxides usually puts it 0.2 to 0.7 eV under the highest, and with nitrogen can put it further. Its conduction edge passes over up to as many empty levels that are spread over fewer than ten atoms.", "run_times": ["r²SCAN and HSE06 on the channel in our DFT code, 2 runs (3 to 12 atoms): 24 to 45 s each on 16 vCPUs (AMD EPYC, Intel Xeon).", "melt, quench and vibrations of the glass with PET-MAD, 6 runs (115 atoms): 1,783 to 2,730 s each on 4 vCPUs (AMD EPYC).", "r²SCAN relaxation of the glass in our DFT code, 6 runs (115 atoms): 101 to 402 s each on 16 vCPUs (AMD EPYC, Intel Xeon).", "levels of the glass in our DFT code, once with HSE06 and twice with dielectric-dependent PBE0, 6 runs (115 atoms): 206 to 384 s each on 16 vCPUs (AMD EPYC, Intel Xeon).", "melt and quench of the film with PET-MAD, 16 runs (147 atoms): 1,744 to 4,597 s each on 4 vCPUs (AMD EPYC).", "relaxation of the sheet on the film with PET-MAD and D3, 16 runs (183 atoms): 332 to 1,284 s each on 4 vCPUs (AMD EPYC, Intel Xeon).", "r²SCAN+rVV10 relaxation of the stack in our DFT code, 16 runs (183 atoms): 75 to 188 s each on 16 vCPUs (AMD EPYC, Intel Xeon)."]}